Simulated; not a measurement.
{"formula": "Ti2Cr2C3", "space_group": "C2/m", "property": "magnetocrystalline anisotropy and orbital moments", "method": {"name": "r²SCAN with spin–orbit coupling, in the projected form, by second variation, summed by tetrahedra", "program": "dft", "known_error": "On 20 ferromagnetic metals in our tests, given their measured structures and orders, it had the measured easy direction for 16 and the anisotropy constant within a factor of two for 10, but another order can reverse its sign. r²SCAN has no unique form for spins that can tilt. On 60 random magnets with small cells, in the DFT code but with smearing, older PAW data and coarser k-meshes, the spin–orbit part in its multicollinear form, which we trust less, differed from the projected form's by a median of 21%, and had the other sign for 6. In the projected form, second variation came within 10% of self-consistent runs for 56 of the 58 of those that had both."}, "notes": ["In the calculated order, spins are opposed in half of the Cr–Cr pairs at 2.67 Å and in all at 2.99 Å. The real crystal's pattern can be another.", "The anisotropy is for 0 K, and includes the dipolar energy. We haven't tested the orbital moments against measurements.", "An element's sites are numbered as they come in the structure.", "The remaining notes are on the crystal's structure and ground state.", "r²SCAN puts the magnetic metals Cr, Fe and Co too low in energy beside many of their compounds, so one that has been made can seem unstable, most of all where that element is among its competing phases.", "r²SCAN can give a metal moments that are too large, or that the real one lacks, and can choose the wrong order."], "caution": "The crystal's structure or ground state is in some doubt; see the notes after the results.", "structure": {"cell": {"a": 10.034, "b": 2.995, "c": 5.098, "beta": 106.27}, "sites": [["Ti", "4i", 0.382, 0, 0.1383], ["Cr", "4i", 0.1477, 0, 0.3466], ["C", "2a", 0, 0, 0], ["C", "4i", 0.2438, 0, 0.7428]], "relaxed_in": "r²SCAN", "starting_structure": "a calculated one, made by putting other elements into a structure from the Materials Project or the Crystallography Open Database and relaxing it with the learned potential PET-OMat"}, "values": {"anisotropy_constant_MJ_per_m3": 0.13, "anisotropy_energy_meV_per_magnetic_atom": 0.03, "easy_axis": "[0.32 0.12 1]", "hard_axis": "[−0.07 1 0.01]", "direction_is_clear_of_the_k_point_error": true, "orbital_moments_μB": {"spins along [0.32 0.12 1]": {"Cr": -0.01}, "spins along [1 0.91 −0.87]": {"Cr": -0.01}}}, "ground_state": {"method": "r²SCAN", "program": "dft", "energy_above_hull_meV_per_atom": 27, "magnetic_order": "antiferromagnetic"}, "notes_on_the_results": {"notes": ["Spin–orbit coupling is added to the collinear state by second variation. In r²SCAN the spin moments within atomic spheres are Cr ±1.12, C2 ±0.04 μB.", "The easiest direction is [0.32 0.12 1]. Spins along [1 0.91 −0.87] cost 0.0301 meV per magnetic atom more, and along [−0.07 1 0.01], the hardest, 0.1095. The barrier between the first two is K = 0.131 MJ/m³, to within about 0.004 from the k-points and how they are summed. The order has less symmetry than the crystal, and this is for the domain whose spins are reversed by the shortest step along [110] and kept by that along [1 −1 0].", "In meV per magnetic atom, the energy along [1 0.91 −0.87] less that along [0.32 0.12 1] is made of +0.0290 from spin–orbit coupling in second variation with smearing, +0.0001 from removing the smearing and +0.0009 from the dipolar fields between the atoms (without a sample's shape). Half the change in each element's spin–orbit energy is Ti +0.0033, Cr +0.0236, C +0.0007. That splits what two elements cause together equally between them, and would add up to the first part if second order were exact.", "Orbital moments are means over a site's atoms, projected on orthogonalised (Löwdin) atomic orbitals, in second variation, and positive where parallel to the atom's spin.", "The dipolar part is summed over the spin density of the run without spin–orbit coupling. It leaves out each atom's field on itself, taking an atom to be all the points that lie nearest to it. With touching spheres as the atoms, it would be −0.0033 meV per magnetic atom, in place of +0.0009.", "In its projected form, r²SCAN sees the spin density only along the direction that is being tested, so a tilt of the spins away from that direction has no exchange field.", "The finest k-mesh has 2,240 points. The directions' energies are summed on it by tetrahedra, which have no smearing but converge more slowly with the k-mesh. The density, the spin and orbital moments and the elements' shares have a Gaussian smearing of 0.1 eV. The PAW data and the cutoff, of 528 eV, are the defaults of the DFT code.", "The remaining notes are on the crystal's structure and ground state.", "In its magnetic order, a distortion strains the crystal by up to 0.2%, which is averaged out in the structure that is given."]}, "run_times": {"this_property": ["r²SCAN single point (14 atoms, 280 k-points, spin-polarised): 27 s on 8 vCPUs (Intel Xeon).", "NumPy and SciPy, dipolar sum over the spin density: 4 s on 8 vCPUs (Intel Xeon).", "r²SCAN single point with force-theorem magnetic anisotropy, continued from the converged state (14 atoms, 280 k-points, 2,240-point k-mesh for the non-self-consistent bands, spin-polarised): 9.7 min on 8 vCPUs (Intel Xeon).", "Together these used 82 vCPU-minutes."]}}